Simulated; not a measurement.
{"formula": "Ba2MnZrO6", "space_group": "Fm-3m", "property": "refractive index and optical absorption", "method": {"name": "r²SCAN+U by independent particles, moved to HSE06's gap, without excitons, local fields, phonons or spin–orbit coupling", "program": "dft", "known_error": "We have no test on magnets, and in our tests on 54 other crystals with direct gaps over 1.2 eV, it missed the refractive index measured below the gap by 3% on average."}, "notes": ["In a magnet one shift for all transitions is crude, and those within an ion's own shell, which colour many such crystals, are missing. Its magnetic order, with its orbitals, has less symmetry than the given structure, and so adds to any difference between polarisations. Domains, or warmth, would average that part out.", "The onsets share the error of HSE06's gap. In our tests on 44 magnetic insulators of 3d metals, HSE06 missed the measured gap, mostly an edge of absorption, by 0.7 eV on average, and was usually too wide.", "The remaining notes are on the crystal's structure and ground state.", "In our tests on oxides, the gap in r²SCAN with a U missed measured ones by 0.5 eV on average, and was about as often too wide as too narrow.", "r²SCAN+U can choose the wrong magnetic order, or give one to a crystal that really has none."], "caution": "Some of these results are doubtful; see the notes after them.", "values": {"refractive_index_at_long_wavelengths": 2.25, "electronic_permittivity": 5.07, "refractive_index_at_589_nm": 2.34, "abbe_number": 17, "onset_of_direct_absorption_at_1_per_μm_eV": 3.7, "onset_above_band_gap_eV": 0.22, "onset_of_direct_absorption_at_10_per_μm_eV": 3.79, "direct_absorption_at_589_nm_per_μm": 0, "efficiency_of_an_ideal_solar_cell_0.5_μm_thick_by_direct_absorption_percent": 0.6}, "structure": {"cell": {"a": 8.082}, "sites": [["Ba", "8c", 0.25, 0.25, 0.25], ["Mn", "4a", 0, 0, 0], ["Zr", "4b", 0.5, 0.5, 0.5], ["O", "24e", 0.2398, 0, 0]], "relaxed_in": "r²SCAN+U (U = 1.7 eV on Mn)", "starting_structure": "a calculated one from the Alexandria database"}, "ground_state": {"method": "r²SCAN+U", "program": "dft", "energy_above_hull_meV_per_atom": 37, "magnetic_order": "antiferromagnetic"}, "notes_on_the_results": {"notes": ["Every transition is moved up by 1.14 eV, which makes the least direct gap 3.48 eV, as in HSE06. That is also its band gap.", "The transition across r²SCAN+U's least direct gap is forbidden or nearly so: its Kane energy 2|p|²/m is under 0.01 eV. The first transition at that point whose mean Kane energy is 1 eV or more lies 0.24 eV higher.", "Up to 10 eV, the mean ε₂, smoothed by 0.1 eV, has peaks of 3.7 at 4.2 eV, 5.4 at 5.5 eV, 6.2 at 6.3 eV and 6.0 at 7.4 eV.", "The order of its spins splits polarisations that the given structure makes alike, so the spread of the onsets is unsure, and the birefringence may owe something to that order.", "The remaining notes are on the crystal's structure and ground state.", "In rougher runs, whose k-points may differ, another magnetic order lies only 1.0 meV per Mn above the one that is given, and has a gap in r²SCAN+U that is about 0.5 eV narrower."]}, "run_times": {"this_property": ["HSE06 single point with band energies (20 atoms, 32 k-points, bands at 3 k-points, spin-polarised): 63 s on 16 vCPUs (AMD EPYC).", "r²SCAN+U single point with independent-particle optics, 2 runs (20 atoms, 256 k-points, spin-polarised): 34 s (1 k-point for the optics, 69 empty bands) and 16 min (98 empty bands, k·p interpolation between the k-points) on 16 vCPUs (AMD EPYC).", "Together these used 4.7 vCPU-hours."]}}